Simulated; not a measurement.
{"formula": "LiCoF4", "space_group": "P2_1/c", "property": "lattice thermal conductivity", "of": {"temperature_K": 300}, "method": {"name": "the phonons' Boltzmann equation with three-phonon, four-phonon and isotope scattering but none by spins, and wave-like tunnelling between branches, on forces from r²SCAN+U", "program": "The DFT code, phono3py 4.13 and FourPhonon 1.3, with our own scripts for the force constants", "known_error": "In our test of r²SCAN near 300 K on 7 crystals with such strongly damped phonons, it was typically a factor of 1.4 from the measured value, and mostly too low. None of those was a metal or a magnet, or held hydrogen."}, "notes": ["The conductivity is a mean over directions, for the perfect lattice as it is at 0 K, whether or not that survives to this temperature.", "The force constants were fitted to the forces in 58 randomly displaced supercells, with Born charges found by perturbation theory with PBEsol+U, on the crystal as relaxed in that, with a U of 3.32 eV on Co.", "The forces are those of the antiferromagnetic state that was calculated, at 0 K. Heat that the spins carry is left out, and so is their scattering of phonons. That scattering would lower the lattice's part, above all where the spins are disordered. In our test at 300 K, MnF₂, MnO and MnTe, and NiO and Fe₂O₃ with a U, came out at 0.7 to 1.4 times their measured conductivities, but Cr₂O₃ at 3.4 times.", "The strongest bonds set the cubic forces' share, which says little of a loosely held atom.", "The carriers' medians are weighted by the heat that each mode carries, and that of the free path needn't be the product of the other two. These medians follow whichever modes still carry the heat, so more scattering can raise them.", "Branches are counted from the lowest at each wavevector.", "The phonons' mesh has 729 wavevectors, and a listed mode's share of the heat is that of all its equivalent wavevectors together. The modes nearest Γ also stand for the longer waves that the mesh misses, so their shares, and those of the lowest frequencies, depend on the mesh.", "Tunnelling between branches is in the conductivity, and is left out of the shares of the heat and of the medians.", "An element's sites are numbered in the order in which the structure lists them.", "The heat capacity and the diffusivity too are the vibrations' alone.", "Wavevectors q are in the reciprocal axes of the conventional cell.", "The remaining notes are on the crystal's structure and ground state.", "In our tests on five chlorides and bromides, the gap in r²SCAN with a U was up to 1.5 eV too narrow. We have tested no fluoride, whose gap may be several eV too narrow.", "r²SCAN+U can choose the wrong magnetic order, or give one to a crystal that really has none."], "caution": "Some of these results are doubtful; see the notes after them.", "values": {"conductivity_W_per_m_K": 3.5, "conductivity_by_axis_W_per_m_K": {"a": 2.7, "b": 3.5, "c": 4.6}, "principal_conductivities_W_per_m_K": [2.5, 3.5, 4.6], "isotopically_pure_conductivity_W_per_m_K": 3.5, "conductivity_in_100_nm_grains_W_per_m_K": 3.2, "conductivity_by_axis_within_one_100_nm_grain_W_per_m_K": {"a": 2.4, "b": 3.2, "c": 4.1}, "frequency_below_which_heat_is_carried_in_100_nm_grains_cm-1": {"50%": 96, "90%": 217}, "percent_of_heat_by_the_lowest_three_branches_in_100_nm_grains": 60, "lattice_thermal_diffusivity_mm2_per_s": 1.1, "isochoric_heat_capacity_MJ_per_m3_K": 3.21, "heat_carriers": {"median_free_path_nm": 7.4, "median_speed_km_per_s": 2.8, "median_lifetime_ps": 2.4, "percent_of_heat_capacity_that_carries_half_the_heat": 2.4}, "frequency_below_which_heat_is_carried_cm-1": {"50%": 90, "90%": 209}, "percent_of_heat_by_frequency_cm-1": {"0 to 50": 19, "50 to 100": 39, "100 to 150": 22, "150 to 200": 9, "200 to 250": 5, "250 to 300": 1, "over 300": 5}, "percent_of_heat_by_branch": {"1": 28, "2": 21, "3": 14, "4": 11, "5": 4, "6": 3, "7 to 36": 19}, "modes_that_carry_the_most_heat": [{"branch": 1, "at": "q = (1/9, 1/9, −1/9)", "equivalent_wavevectors": 4, "frequency_cm-1": 24, "speed_km_per_s": 2.3, "lifetime_ps": 36, "percent_of_heat": 1.8}, {"branch": 3, "at": "q = (1/9, 0, 0)", "equivalent_wavevectors": 2, "frequency_cm-1": 41, "speed_km_per_s": 5.3, "lifetime_ps": 12, "percent_of_heat": 1.6}, {"branch": 2, "at": "q = (0, 0, 1/9)", "equivalent_wavevectors": 2, "frequency_cm-1": 29, "speed_km_per_s": 4.0, "lifetime_ps": 17, "percent_of_heat": 1.4}, {"branch": 1, "at": "q = (1/9, 1/9, 0)", "equivalent_wavevectors": 4, "frequency_cm-1": 32, "speed_km_per_s": 3.2, "lifetime_ps": 14, "percent_of_heat": 1.3}, {"branch": 3, "at": "q = (0, 1/9, 1/9)", "equivalent_wavevectors": 4, "frequency_cm-1": 66, "speed_km_per_s": 5.5, "lifetime_ps": 4.5, "percent_of_heat": 1.3}, {"branch": 3, "at": "q = (0, 0, 1/9)", "equivalent_wavevectors": 2, "frequency_cm-1": 44, "speed_km_per_s": 5.9, "lifetime_ps": 7.5, "percent_of_heat": 1.3}, {"branch": 1, "at": "q = (1/9, 0, −1/9)", "equivalent_wavevectors": 2, "frequency_cm-1": 26, "speed_km_per_s": 3.3, "lifetime_ps": 16, "percent_of_heat": 0.9}, {"branch": 3, "at": "q = (1/9, 0, −1/9)", "equivalent_wavevectors": 2, "frequency_cm-1": 42, "speed_km_per_s": 5.4, "lifetime_ps": 5.8, "percent_of_heat": 0.8}], "heat_capacity_weighted_anharmonic_linewidth_percent_of_frequency": 5.2, "that_linewidth_without_four_phonon_scattering_percent": 3.3, "cubic_forces_at_classical_thermal_displacements_percent_of_harmonic": 21, "four_phonon_percent_of_heat_carrying_phonons_scattering": 13, "tunnelling_percent_of_conductivity": 14}, "structure": {"cell": {"a": 5.431, "b": 4.653, "c": 5.567, "beta": 114.67}, "sites": [["Li", "2a", 0, 0, 0], ["Co", "2d", 0.5, 0, 0.5], ["F", "4e", 0.1739, 0.1853, 0.3678], ["F", "4e", 0.3541, 0.7078, 0.6607]], "relaxed_in": "r²SCAN+U (U = 2.3 eV on Co)", "starting_structure": "a measured one from the Crystallography Open Database"}, "ground_state": {"method": "r²SCAN+U", "program": "dft", "energy_above_hull_meV_per_atom": 0, "magnetic_order": "antiferromagnetic"}, "notes_on_the_results": {"notes": ["The direction of the lowest principal value lies 5° from the normal to b and c.", "The conductivity would be 16% higher without four-phonon scattering, and unchanged in the relaxation-time approximation.", "Our own correction for the longest sound waves, which phono3py's mesh samples poorly, gives 7% of the conductivity.", "The grains' walls are taken to scatter every phonon. The conductivity in grains includes 0.48 W/(m K) of tunnelling, which was calculated again with the walls' scattering added to the modes' widths. The values by axis within one grain include tunnelling.", "Tunnelling isn't calculated again for the mean values without four-phonon scattering and with one isotope of each element, but is held at 0.48 W/(m K).", "By the fitted force constants, the lowest optical mode at Γ is 62 cm⁻¹, with 100% of its kinetic energy on F (64% on F2 and 36% on F1); and the lowest mode of the waves that double the cell, at q = (1/2, 0, 0), is 67 cm⁻¹, moving the atoms mostly along c, with 52% of its kinetic energy on Co and 48% on F (30% on F2 and 18% on F1). A mode can be low because its atoms are heavy, so these shares needn't show which atom is held most loosely.", "At 300 K its phonons are strongly damped. Heat then also shifts their frequencies, which is left out, and can change the value by a third or more.", "A separate calculation of its harmonic spectrum, by frozen waves, found no imaginary mode at its own wavevectors."]}, "run_times": {"this_property": ["Drawing of randomly displaced supercells: 2 s on 4 vCPUs (AMD EPYC).", "r²SCAN+U single point, 62 runs (spin-polarised): from 25 s (120 atoms, 2 k-points) to 78 s (120 atoms, 2×2×2 k-mesh) on 16 vCPUs, summing to 46 min.", "PBEsol+U single point, 4 runs (24 atoms, spin-polarised): from 9 s (24 k-points, light settings) to 17 s (40 k-points) on 4 vCPUs (AMD EPYC), summing to 49 s.", "PBEsol+U single point (24 atoms, 150 k-points, spin-polarised): 13 s on 16 vCPUs (AMD EPYC).", "PBEsol+U search for the lowest filling of the orbitals, 2 runs (24 atoms, 12 k-points, spin-polarised, light settings): 7 to 30 s each on 4 vCPUs (AMD EPYC).", "PBEsol+U relaxation (24 atoms, 40 k-points, spin-polarised, 6 steps): 8 s on 16 vCPUs (AMD EPYC).", "PBEsol+U single point with band energies, 2 runs (24 atoms, 150 k-points, spin-polarised): 13 s (bands at 15 k-points) and 24 s (bands at 93 k-points) on 16 vCPUs (AMD EPYC).", "PBEsol+U DFPT permittivity and Born charges with their ground state (24 atoms, 60 k-points, further k-points of its own for the field's response, spin-polarised): 62 s on 16 vCPUs (AMD EPYC).", "phono3py and FourPhonon, phonon Boltzmann transport with three-phonon scattering and randomly sampled four-phonon processes, after a fit of force constants to given forces (12 atoms, 729 three-phonon q-points): 5.2 min on 16 vCPUs (Intel Xeon).", "Together these used 14 vCPU-hours."]}}